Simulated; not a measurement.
{"formula": "Rb2HgSnBr6", "space_group": "R-3", "property": "relaxed structure and formation energy", "method": {"name": "r²SCAN+rVV10", "program": "dft"}, "notes": ["A learned potential took the relaxation's first steps, and DFT finished it. No distortion of lower symmetry was looked for, except any that an order of spins or orbitals brings, so the crystal may be unstable against one.", "The values with spin–orbit coupling rest on a further run, with no atom moved. All the others leave it out.", "The hull is built from a list of measured and predicted phases of these elements, in the same method. Most of those were relaxed by a learned potential and then loosely by DFT, which in a few left the potential's cell as it was.", "Our list of phases has no other structure of this formula, so none was compared."], "caution": "Some of these results are doubtful; see the notes after them.", "values": {"formation_energy_eV_per_atom": -1.21, "energy_above_hull_meV_per_atom": 53, "cohesive_energy_eV_per_atom": 2.69, "band_gap_eV": 0.65, "gap_is_direct": false, "least_direct_gap_eV": 1.37, "density_g_per_cm3": 4.63, "volume_Å3_per_atom": 34.75, "magnetic_order": "none", "formation_energy_with_spin_orbit_eV_per_atom": -1.203, "band_gap_with_spin_orbit_eV": 0.63, "least_direct_gap_with_spin_orbit_eV": 1.36, "dimensions_of_bonding": 3, "is_polar": false, "nearest_neighbours_Å": {"Hg–Br": 2.8, "Sn–Br": 2.89, "Rb–Br": 3.45}, "neighbours": {"Rb": "9 Br (3 at 3.45, 3 at 3.85 and 3 at 4.01 Å) [3 more Br at 4.57 Å]", "Hg": "6 Br at 2.80 Å [HgBr₆ octahedron]", "Sn": "6 Br at 2.89 Å [SnBr₆ octahedron, angles 87 to 93°]", "Br": "1 Hg at 2.80 Å, 1 Sn at 2.89 Å (Hg–Br–Sn 157°) and 3 Rb (1 at 3.45, 1 at 3.85 and 1 at 4.01 Å)"}, "lowest_mixture_of_other_formulas": [{"formula": "Rb2SnBr6", "space_group": "Fm-3m", "share_of_atoms": 0.45, "formation_energy_eV_per_atom": -1.399, "structure_is_from": "the Materials Project"}, {"formula": "Rb3Sn2Br7", "space_group": "P2_1/c", "share_of_atoms": 0.3, "formation_energy_eV_per_atom": -1.453, "structure_is_by_analogy": true}, {"formula": "HgBr", "space_group": "I4/mmm", "share_of_atoms": 0.2, "formation_energy_eV_per_atom": -0.492, "structure_is_from": "the Materials Project"}, {"formula": "RbBr", "space_group": "Pm-3m", "share_of_atoms": 0.05, "formation_energy_eV_per_atom": -1.985, "structure_is_from": "the Materials Project"}], "energy_above_that_mixture_meV_per_atom": 53}, "structure": {"cell": {"a": 8.012, "c": 18.754}, "sites": [["Rb", "6c", 0, 0, 0.246], ["Hg", "3a", 0, 0, 0], ["Sn", "3b", 0, 0, 0.5], ["Br", "18f", 0.0069, 0.4335, 0.7494]], "relaxed_in": "r²SCAN+rVV10", "before_relaxation": {"source": "a calculated one from the Open Quantum Materials Database", "space_group": "R-3", "cell": {"a": 8.107, "c": 19.38}, "sites": [["Rb", "6c", 0, 0, 0.2569], ["Hg", "3a", 0, 0, 0], ["Sn", "3b", 0, 0, 0.5], ["Br", "18f", 0.0037, 0.4338, 0.7488]]}}, "notes_on_the_results": {"notes": ["With a gap as narrow as this crystal's, r²SCAN+rVV10 can put the wrong valley lowest, as it does in Ge.", "Through its 6 Br, Hg shares corners with 6 Sn. Through its 6 Br, Sn shares corners with 6 Hg. That count leaves out Rb.", "The formation energy is relative to bcc Rb, solid Hg, grey Sn and solid Br₂.", "The RbBr in the mixture lies 3 meV per atom below its usual form, which is in space group Fm-3m (COD 9009737).", "No moments survive from a start with parallel spins.", "The band gap is indirect, from the zone-boundary point k = (0, 0.5, 1) to the zone-boundary point k = (0.5, 0, 0.5). The least direct gap lies at a point near k = (0.38, 0.14, 0.82). Here k is in the reciprocal axes of the conventional cell.", "At its size, the gap in r²SCAN+rVV10 is typically 20 to 40% too narrow, by our tests, and can be under half the real one."], "on_the_method": {"known_error": "On compounds with a large volume per atom in our tests, it missed measured formation enthalpies by 0.06 eV per atom and volumes by 1.7% on average. Its competing phases and elements may have used any of our builds. Put on one zero, their energies agreed within 0.13 meV per atom in nine of ten, but about one magnetic run in fifty ended in another state."}}, "run_times": {"relaxation_and_ground_state": ["The learned potential PET-MAD, first guess at the structure, which DFT may not use (10 atoms): 12 s on 4 vCPUs (Intel Xeon).", "r²SCAN+rVV10 single point, 3 runs (10 atoms): from 10 s (50 k-points) to 17 s (5×5×5 k-mesh) on 4 vCPUs (Intel Xeon), summing to 42 s.", "r²SCAN+rVV10 relaxation (10 atoms, 3×3×3 k-mesh, 6 steps): 18 s on 4 vCPUs (Intel Xeon).", "r²SCAN+rVV10 single point with band energies, 3 runs (10 atoms, 4×4×4 k-mesh): from 7 s (bands at 79 k-points) to 10 s (bands at 45 k-points) on 16 vCPUs (Intel Xeon), summing to 27 s.", "r²SCAN+rVV10 single point with band energies (10 atoms, 4×4×4 k-mesh, bands at 15 k-points): 16 s on 4 vCPUs (Intel Xeon).", "r²SCAN+rVV10+SOC single point with band energies (10 atoms, 50 k-points, bands at 10 k-points): 16 s on 16 vCPUs (Intel Xeon).", "Together these used 17 vCPU-minutes."]}}